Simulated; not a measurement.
{"formula": "ZnSO4", "space_group": "Pnma", "property": "band gap under pressure", "method": {"name": "r²SCAN, from cells of slightly less and more volume with the shape and atoms relaxed, at 0 K", "program": "dft", "known_error": "In our tests of r²SCAN on nine mostly stiff crystals without moments, the gap's dE/d ln V was on average 1.0 eV from the measured one and its dE/dP 7 meV per GPa, though a soft crystal's error per GPa can be many times that."}, "notes": ["The remaining notes are on the crystal's structure and ground state.", "The gap in r²SCAN is typically 20 to 30% too narrow, by our tests."], "values": {"gap_slope_with_pressure_meV_per_GPa": 61.1, "gap_slope_with_log_volume_eV": -4.71, "least_direct_gap_slope_with_log_volume_eV": -4.91, "hydrostatic_bulk_modulus_GPa": 77.2}, "structure": {"cell": {"a": 8.615, "b": 6.678, "c": 4.763}, "sites": [["Zn", "4a", 0, 0, 0], ["S", "4c", 0.1785, 0.25, 0.4709], ["O", "4c", 0.1261, 0.25, 0.7676], ["O", "4c", 0.353, 0.25, 0.453], ["O", "8d", 0.125, 0.0663, 0.3331]], "relaxed_in": "r²SCAN", "starting_structure": "a measured one from the Crystallography Open Database"}, "ground_state": {"method": "r²SCAN", "program": "dft", "energy_above_hull_meV_per_atom": 0, "band_gap_eV": 4.84, "magnetic_order": "none"}, "notes_on_the_results": {"notes": ["With 2% less and more volume (steps of 0.02 in ln V), and the shape and atoms relaxed, the pressure changes by +1.62 and −1.47 GPa, which is a bulk modulus of 77.2 GPa. Each 1% of volume changes a by 0.13%, b by 0.49% and c by 0.38%.", "The r²SCAN gap changes by +96 meV when squeezed and by −93 meV when stretched, so dE/d ln V is −4.71 eV and dE/dP is 61.1 meV per GPa.", "The least direct gap changes by +100 meV when squeezed and by −97 meV when stretched, so its dE/d ln V is −4.91 eV and its dE/dP is 63.5 meV per GPa."]}, "run_times": {"this_property": ["r²SCAN relaxation in a fixed cell, 6 runs (24 atoms, 144 k-points): from 9 s (2 steps) to 23 s (6 steps) on 16 vCPUs (AMD EPYC), summing to 92 s.", "r²SCAN single point with band energies, 3 runs (24 atoms, 36 k-points, bands at 44 k-points): 7 to 9 s each on 16 vCPUs (AMD EPYC), summing to 24 s.", "Together these used 31 vCPU-minutes."]}}